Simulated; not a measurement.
{"formula": "Ca2CoTaO6", "space_group": "P2_1/m", "property": "relaxed structure and formation energy", "method": {"name": "r²SCAN+U (U = 2.3 eV on Co)", "program": "dft", "known_error": "On oxides and halides with a U in our tests, it missed measured formation enthalpies by 0.03 eV per atom and volumes by 1% on average. Its competing phases and elements may have used any of our builds. Put on one zero, their energies agreed within 0.13 meV per atom in nine of ten, but about one magnetic run in fifty ended in another state."}, "notes": ["A learned potential took the relaxation's first steps, and DFT finished it. No distortion of lower symmetry was looked for, except any that an order of spins or orbitals brings, so the crystal may be unstable against one.", "The values with spin–orbit coupling rest on a further run, with no atom moved and the spins started along c. All the others leave it out.", "The hull is built from a list of measured and predicted phases of these elements, in the same method. Most of those were relaxed by a learned potential and then loosely by DFT, which in a few left the potential's cell as it was.", "The energies of the metals with a U, and of O₂, F₂ and Cl₂, each have a shift that is fitted to measured formation enthalpies.", "A label such as Ca1 counts that element's sites, in the structure's order.", "The formation energy is relative to fcc Ca, Co's fitted energy, bcc Ta and O₂'s fitted energy.", "Our list of phases has no other structure of this formula, so none was compared.", "The relaxed crystal is itself among the listed phases, one from the Materials Project.", "Its gap is called direct or indirect in the zone of the magnetic cell, which is twice as large as the crystal's primitive cell and folds its bands.", "In our tests on oxides, the gap in r²SCAN with a U missed measured ones by 0.5 eV on average, and was about as often too wide as too narrow.", "r²SCAN+U can choose the wrong magnetic order, or give one to a crystal that really has none."], "caution": "Some of these results are doubtful; see the notes after them.", "structure": {"cell": {"a": 5.438, "b": 7.618, "c": 5.608, "beta": 90.27}, "sites": [["Ca", "2e", 0.0138, 0.25, 0.4364], ["Ca", "2e", 0.4869, 0.25, 0.9572], ["Co", "2a", 0, 0, 0], ["Ta", "2d", 0.5, 0, 0.5], ["O", "2e", 0.5963, 0.25, 0.5302], ["O", "2e", 0.9188, 0.25, 0.0206], ["O", "4f", 0.2102, 0.0454, 0.6991], ["O", "4f", 0.3027, 0.0491, 0.212]], "relaxed_in": "r²SCAN+U (U = 2.3 eV on Co)", "before_relaxation": {"source": "a calculated one from the Materials Project", "space_group": "P2_1/m", "cell": {"a": 5.478, "b": 7.722, "c": 5.658, "beta": 90.59}, "sites": [["Ca", "2e", 0.0123, 0.25, 0.4313], ["Ca", "2e", 0.4818, 0.25, 0.9553], ["Co", "2a", 0, 0, 0], ["Ta", "2d", 0.5, 0, 0.5], ["O", "2e", 0.595, 0.25, 0.5296], ["O", "2e", 0.9215, 0.25, 0.0153], ["O", "4f", 0.2099, 0.0444, 0.6977], ["O", "4f", 0.3026, 0.0488, 0.2113]]}}, "values": {"formation_energy_eV_per_atom": -2.849, "energy_above_hull_meV_per_atom": 37, "band_gap_eV": 1.89, "gap_is_direct": false, "least_direct_gap_eV": 1.9, "density_g_per_cm3": 5.95, "volume_Å3_per_atom": 11.62, "magnetic_order": "antiferromagnetic", "kind_of_order_is_decided_in_this_method": false, "net_moment_μB_per_formula_unit": 0.0, "formation_energy_with_spin_orbit_eV_per_atom": -2.848, "band_gap_with_spin_orbit_eV": 1.88, "dimensions_of_bonding": 3, "is_polar": false, "nearest_neighbours_Å": {"Co–O": 1.96, "Ta–O": 1.97, "Ca–O": 2.32}, "neighbours": {"Ca1": "8 O at 2.33 to 2.67 Å [1 more O at 3.21 Å]", "Ca2": "8 O at 2.32 to 2.72 Å [1 more O at 3.11 Å]", "Co": "6 O (2 at 1.96, 2 at 2.06 and 2 at 2.07 Å) [CoO₆ octahedron]", "Ta": "6 O (4 at 1.97 and 2 at 1.98 Å) [TaO₆ octahedron]", "O1": "2 Ta at 1.98 Å (148° apart) and 2 Ca at 2.33 and 2.47 Å", "O2": "2 Co at 1.96 Å (153° apart) and 2 Ca at 2.37 and 2.39 Å", "O3 and O4": "1 Ta at 1.97 Å, 1 Co at 2.06 to 2.07 Å (Ta–O–Co 150 to 152°) and 3 Ca at 2.32 to 2.72 Å"}, "shortest_distances_of_other_pairs_Å": {"Ca–Co": 3.1, "Ca–Ta": 3.19, "Ca–Ca": 3.73, "Co–Co": 3.81, "Ta–Ta": 3.81, "Co–Ta": 3.9}, "lowest_mixture_of_other_formulas": [{"formula": "Ca4Ta2O9", "space_group": "P2_1/c", "share_of_atoms": 0.375, "formation_energy_eV_per_atom": -3.431, "structure_is_from": "the Materials Project"}, {"formula": "CaCo2O4", "space_group": "Pmmn", "share_of_atoms": 0.35, "formation_energy_eV_per_atom": -1.879, "structure_is_from": "the Materials Project"}, {"formula": "Ca2Ta2O7", "space_group": "P2_1", "share_of_atoms": 0.275, "formation_energy_eV_per_atom": -3.422, "structure_is_by_analogy": true}], "energy_above_that_mixture_meV_per_atom": 37}, "notes_on_the_results": {"notes": ["Through its 8 O, Ca1 shares faces with 2 Co, edges with 4 Ca and 4 Ta, and corners with 6 Ca and 2 Co. Through its 8 O, Ca2 shares faces with 2 Ta, edges with 4 Ca and 4 Co, and corners with 6 Ca and 2 Ta. Through its 6 O, Co shares faces with 2 Ca, edges with 4 Ca, and corners with 2 Ca, 2 Co (Co–O–Co 153°) and 4 Ta. Through its 6 O, Ta shares faces with 2 Ca, edges with 4 Ca, and corners with 2 Ca, 4 Co and 2 Ta (Ta–O–Ta 148°).", "Occupations of the d shells' natural orbitals, out of 1 for each spin, with U = 2.3 eV on Co: Co, majority 1.00 × 3, 0.99, 0.98 and minority 1.00, 0.42, 0.21, 0.15 × 2.", "The electrons with a U may settle in several states, and this is the lowest that a search found in this cell."]}, "run_times": {"relaxation_and_ground_state": ["The learned potential PET-OMat, first guess at the structure, which DFT may not use (20 atoms): 7 s on 4 vCPUs (Intel Xeon).", "r²SCAN+U single point, 12 runs: from 12 s (20 atoms, 60 k-points, light settings) to 2.4 min (40 atoms, 30 k-points, spin-polarised, light settings) on 4 vCPUs, summing to 8.2 min.", "r²SCAN+U single point, 14 runs (spin-polarised): from 7 s (20 atoms, 60 k-points, light settings) to 70 s (40 atoms, 90 k-points) on 16 vCPUs, summing to 5.5 min.", "r²SCAN+U search for the lowest filling of the orbitals, 2 runs (spin-polarised, light settings): 34 s (40 atoms, 6 k-points) and 1.7 min (20 atoms, 12 k-points) on 4 vCPUs (AMD EPYC).", "r²SCAN+U relaxation, 2 runs (20 atoms, 90 k-points): 34 s (6 steps) and 3.1 min (spin-polarised, 5 steps) on 4 vCPUs.", "r²SCAN+U relaxation (40 atoms, 24 k-points, spin-polarised, 5 steps): 5 s on one H100 GPU.", "r²SCAN+U single point with band energies, 2 runs (40 atoms, 90 k-points, spin-polarised): 4 s (bands at 20 k-points) and 6 s (bands at 75 k-points) on one H100 GPU.", "r²SCAN+U single point with band energies, 2 runs (40 atoms, spin-polarised): 27 s (18 k-points, bands at 13 k-points) and 2.0 min (90 k-points, bands at 58 k-points) on 16 vCPUs.", "r²SCAN+U+SOC single point with band energies (40 atoms, 18 k-points, bands at 13 k-points): 4.4 min on 16 vCPUs (AMD EPYC).", "Together these used 4.2 vCPU-hours and 15 s of an H100."]}}